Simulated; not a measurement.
{"formula": "PdSi", "space_group": "Pnma", "property": "lattice thermal conductivity", "of": {"temperature_K": 300}, "method": {"name": "the phonons' Boltzmann equation with three-phonon, four-phonon and isotope scattering but none by electrons, and wave-like tunnelling between branches, on forces from r²SCAN", "program": "The DFT code, phono3py 4.13 and FourPhonon 1.3, with our own scripts for the force constants", "known_error": "In our test on six metals, against the lattice's part in published calculations that have the electrons' scattering, three came within 15% and three were about 2 to 4 times too high, and four carbides and nitrides that we checked for their high values were 4 to 9 times too high."}, "notes": ["The conductivity is a mean over directions, for the perfect lattice as it is at 0 K, whether or not that survives to this temperature.", "The force constants were fitted to the forces in 140 randomly displaced supercells, without the long-range forces of Born charges, which need a gap.", "In r²SCAN the crystal has no gap, or one of under 0.1 eV. Heat that electrons carry, which is most of a good metal's, is left out, and so is their scattering of phonons. In our test, InAs, InSb and black phosphorus, whose calculated gaps are under 0.1 eV, came within 13% of their measured conductivities. Cu, TiC and θ-TaN came within 15% of the lattice's part in published calculations that have that scattering, but W was 4 times as high. Al was about 2 to 3.5 times as high as published even without it.", "The strongest bonds set the cubic forces' share, which says little of a loosely held atom.", "The carriers' medians are weighted by the heat that each mode carries, and that of the free path needn't be the product of the other two. These medians follow whichever modes still carry the heat, so more scattering can raise them.", "Branches are counted from the lowest at each wavevector.", "The phonons' mesh has 1,215 wavevectors, and a listed mode's share of the heat is that of all its equivalent wavevectors together. The modes nearest Γ also stand for the longer waves that the mesh misses, so their shares, and those of the lowest frequencies, depend on the mesh.", "Tunnelling between branches is in the conductivity, and is left out of the shares of the heat and of the medians. Tunnelling isn't calculated again for any figure in grains, with one isotope or without four-phonon scattering.", "The grains' walls are taken to scatter every phonon.", "The heat capacity and the diffusivity too are the vibrations' alone.", "The supercells' electrons are smeared by 0.2 eV, which weakens any anomaly that comes from the Fermi surface.", "Wavevectors q are in the reciprocal axes of the conventional cell."], "values": {"conductivity_W_per_m_K": 6.7, "conductivity_by_axis_W_per_m_K": {"a": 7.0, "b": 6.1, "c": 6.8}, "isotopically_pure_conductivity_W_per_m_K": 6.8, "conductivity_in_100_nm_grains_W_per_m_K": 4.4, "lattice_thermal_diffusivity_mm2_per_s": 2.6, "isochoric_heat_capacity_MJ_per_m3_K": 2.55, "heat_carriers": {"median_free_path_nm": 37, "median_speed_km_per_s": 2.7, "median_lifetime_ps": 13, "percent_of_heat_capacity_that_carries_half_the_heat": 1.1}, "frequency_below_which_heat_is_carried_cm-1": {"50%": 63, "90%": 149}, "percent_of_heat_by_frequency_cm-1": {"0 to 20": 3, "20 to 40": 25, "40 to 60": 19, "60 to 80": 19, "80 to 100": 14, "100 to 120": 4, "120 to 140": 5, "140 to 160": 4, "160 to 180": 3, "over 180": 5}, "percent_of_heat_by_branch": {"1": 27, "2": 20, "3": 28, "4": 5, "5": 2, "6": 1, "7 to 24": 16}, "modes_that_carry_the_most_heat": [{"branch": 3, "at": "q = (1/9, 0, 0)", "equivalent_wavevectors": 2, "frequency_cm-1": 38, "speed_km_per_s": 5.6, "lifetime_ps": 66, "percent_of_heat": 3.5}, {"branch": 3, "at": "q = (0, 0, 1/9)", "equivalent_wavevectors": 2, "frequency_cm-1": 34, "speed_km_per_s": 5.6, "lifetime_ps": 69, "percent_of_heat": 3.3}, {"branch": 3, "at": "q = (0, 1/15, 0)", "equivalent_wavevectors": 2, "frequency_cm-1": 30, "speed_km_per_s": 4.6, "lifetime_ps": 89, "percent_of_heat": 3.1}, {"branch": 3, "at": "q = (1/9, 1/15, 1/9)", "equivalent_wavevectors": 8, "frequency_cm-1": 63, "speed_km_per_s": 5.1, "lifetime_ps": 16, "percent_of_heat": 2.1}, {"branch": 3, "at": "q = (1/9, 0, 1/9)", "equivalent_wavevectors": 4, "frequency_cm-1": 53, "speed_km_per_s": 5.5, "lifetime_ps": 24, "percent_of_heat": 2.0}, {"branch": 3, "at": "q = (0, 1/15, 1/9)", "equivalent_wavevectors": 4, "frequency_cm-1": 50, "speed_km_per_s": 5.4, "lifetime_ps": 24, "percent_of_heat": 1.9}, {"branch": 1, "at": "q = (1/9, 1/15, 1/9)", "equivalent_wavevectors": 8, "frequency_cm-1": 27, "speed_km_per_s": 2.7, "lifetime_ps": 42, "percent_of_heat": 1.6}, {"branch": 1, "at": "q = (0, 1/15, 1/9)", "equivalent_wavevectors": 4, "frequency_cm-1": 18, "speed_km_per_s": 2.1, "lifetime_ps": 120, "percent_of_heat": 1.5}], "heat_capacity_weighted_anharmonic_linewidth_percent_of_frequency": 1.6, "cubic_forces_at_classical_thermal_displacements_percent_of_harmonic": 19, "four_phonon_percent_of_heat_carrying_phonons_scattering": 8, "tunnelling_percent_of_conductivity": 2}, "structure": {"cell": {"a": 5.582, "b": 3.45, "c": 6.132}, "sites": [["Pd", "4c", 0.0029, 0.25, 0.1912], ["Si", "4c", 0.1761, 0.25, 0.5723]], "relaxed_in": "r²SCAN", "starting_structure": "a measured one from the Crystallography Open Database"}, "ground_state": {"method": "r²SCAN", "program": "dft", "energy_above_hull_meV_per_atom": 2, "magnetic_order": "none"}, "notes_on_the_results": {"notes": ["The conductivity would be 9% higher without four-phonon scattering, and 1% lower in the relaxation-time approximation.", "Our own correction for the longest sound waves, which phono3py's mesh samples poorly, gives 12% of the conductivity.", "A separate calculation of its harmonic spectrum, by frozen waves, found no imaginary mode at its own wavevectors."]}, "run_times": {"this_property": ["Drawing of randomly displaced supercells: 1 s on 4 vCPUs (Intel Xeon).", "r²SCAN single point, 144 runs: from 8 s (24 atoms, 48 k-points) to 1.9 min (40 atoms, 42 k-points) on 16 vCPUs, summing to 72 min.", "phono3py and FourPhonon, phonon Boltzmann transport with three-phonon scattering and randomly sampled four-phonon processes, after a fit of force constants to given forces (8 atoms, 1,215 three-phonon q-points): 3.9 min on 16 vCPUs (AMD EPYC).", "Together these used 20 vCPU-hours."]}}